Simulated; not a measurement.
{"formula": "Mg2NiIr", "space_group": "P4/mmm", "property": "Mössbauer parameters", "of": {"nucleus": "193Ir"}, "method": {"name": "r²SCAN", "program": "dft", "known_error": "These runs use the DFT code's usual PAW data, as the ground state did."}, "notes": ["The hyperfine field rests on the calculated magnetic order, leaves out its orbital and dipolar parts, which can be as large, and isn't given as a value. It has hardly been tested at this nucleus, and may be several times off.", "Spin–orbit coupling is left out, which can move the gradients at and beside Ir. In our tests it moved some heavy elements' by next to nothing, and Bi's in Bi₂Se₃ by over half.", "The gradients are those of the magnetic state, whose order, uneven filling of the orbitals or slight distortion can give a site a gradient or an asymmetry that the structure's symmetry forbids.", "A range runs over a site's atoms, which the magnetic state makes differ."], "caution": "The crystal's structure or ground state is in some doubt; see the notes after the results.", "structure": {"cell": {"a": 4.263, "c": 3.141}, "sites": [["Mg", "2e", 0, 0.5, 0.5], ["Ni", "1a", 0, 0, 0], ["Ir", "1c", 0.5, 0.5, 0]], "relaxed_in": "r²SCAN", "starting_structure": "a calculated one from the Alexandria database"}, "values": {"sites": {"Ir": {"isomer_shift_mm_per_s": -0.06, "quadrupole_splitting_mm_per_s": {"from": -1.14, "to": -1.03}, "Vzz_1e21_V_per_m2": {"from": -7.39, "to": -6.67}, "asymmetry": 0.02, "Vzz_axis": "along c", "contact_hyperfine_field_T": null}}}, "ground_state": {"method": "r²SCAN", "program": "dft", "energy_above_hull_meV_per_atom": 67, "magnetic_order": "antiferromagnetic", "kind_of_order_is_decided_in_this_method": false}, "notes_on_the_results": {"notes": ["The parameters are for atoms at rest. Velocities are for the γ ray of 73 keV. The splitting has the sign of eQVzz, for the ground level's tabulated quadrupole moment Q of +751 mb (Stone, IAEA, INDC(NDS)-0833, 2021).", "At Ir the calculation gives a contact hyperfine field of size 0.0 to 12.2 T.", "By Löwdin's projections in the DFT code, Ir's d orbitals hold 8.69 electrons, and dxy + dx²−y² − (dxz + dyz)/2 − dz² is +0.05, with z along the axis of Vzz. These counts move charge from anions to cations, so they compare only between sites with like neighbours, and to about 0.03 electron. A positive imbalance makes Vzz more positive, but uneven p orbitals, which aren't counted, often outweigh it.", "The isomer shift is against Ir metal, from the density at the nucleus by a straight line that is fitted to the measured shifts of 7 sites. So few sites make the known error itself unsure, and five of them are complex ions, which we calculated in salts of our own choice.", "The remaining notes are on the crystal's structure and ground state.", "The magnetic order is undecided, since the lowest states are too close to rank with confidence. DFT often gives a metal weak moments that the real one lacks, so this one's may not be real."]}, "run_times": {"this_property": ["r²SCAN single point with electric field gradients (16 atoms, 858 k-points, spin-polarised): 1.7 min on 16 vCPUs (Intel Xeon).", "r²SCAN single point with electric field gradients on a coarser k-mesh as a check (16 atoms, 352 k-points, spin-polarised): 5.7 min on 4 vCPUs (Intel Xeon).", "r²SCAN single point (16 atoms, 896 k-points, spin-polarised): 89 s on 16 vCPUs (AMD EPYC).", "Together these used 74 vCPU-minutes."]}}